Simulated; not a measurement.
{"formula": "C30H40FeN2S6", "space_group": "P-1", "property": "effective masses", "method": {"name": "r²SCAN+rVV10 without spin–orbit coupling or phonons, as the bare bands' conductivity masses, averaged over each edge's carriers at 300 K", "program": "The DFT code and BoltzTraP2 26.3.1"}, "notes": ["A carrier's mass is the harmonic mean over directions.", "The distance to the next band is the least at one k-point, among the states within 0.1 eV of the edge.", "A density-of-states mass is that of one band with both spins which would hold as many carriers.", "The moments are held in their order, which a real crystal may have lost at 300 K. Another order, even of nearly the same energy, can halve or double a heavy mass.", "Values are capped at 50 mₑ. A heavier mass is only rough, and the interpolation's noise can make it far too light.", "Coordinates of k are in the reciprocal axes of the conventional cell.", "The remaining notes are on the crystal's structure and ground state.", "Without a U, the gap in r²SCAN+rVV10 of a compound with moments on an open d shell can be several times too narrow.", "r²SCAN+rVV10 can choose the wrong magnetic order, or give one to a crystal that really has none."], "caution": "Some of these results are doubtful; see the notes after them.", "structure": {"cell": {"a": 9.047, "b": 9.634, "c": 10.457, "alpha": 76.23, "beta": 64.68, "gamma": 71.01}, "sites": [["N", "2i", 0.3847, 0.3987, 0.312], ["H", "2i", 0.0015, 0.2498, 0.1952], ["H", "2i", 0.0472, 0.2558, 0.6912], ["H", "2i", 0.0956, 0.3159, 0.0135], ["H", "2i", 0.1123, 0.323, 0.7972], ["H", "2i", 0.0788, 0.584, 0.2245], ["H", "2i", 0.1065, 0.5868, 0.8798], ["H", "2i", 0.1001, 0.5303, 0.5228], ["H", "2i", 0.0957, 0.8973, 0.3003], ["H", "2i", 0.1792, 0.8786, 0.6539], ["H", "2i", 0.2065, 0.5473, 0.6242], ["H", "2i", 0.2437, 0.6434, 0.451], ["H", "2i", 0.2153, 0.023, 0.1885], ["H", "2i", 0.2566, 0.0255, 0.6523], ["H", "2i", 0.3172, 0.8348, 0.2149], ["H", "2i", 0.3377, 0.3055, 0.5198], ["H", "2i", 0.3501, 0.1188, 0.7856], ["H", "2i", 0.3563, 0.1024, 0.9553], ["H", "2i", 0.3902, 0.8468, 0.6361], ["H", "2i", 0.4831, 0.4177, 0.4509], ["H", "2i", 0.5046, 0.9775, 0.8322], ["Fe", "1a", 0, 0, 0], ["C", "2i", -0.0035, 0.694, 0.2115], ["C", "2i", 0.0234, 0.6977, 0.9008], ["C", "2i", 0.0904, 0.7825, 0.0824], ["C", "2i", 0.1058, 0.7817, 0.9408], ["C", "2i", 0.1841, 0.8797, 0.0775], ["C", "2i", 0.2092, 0.8778, 0.8472], ["C", "2i", 0.2194, 0.5407, 0.5171], ["C", "2i", 0.2034, 0.911, 0.2015], ["C", "2i", 0.26, 0.9091, 0.6898], ["C", "2i", 0.2584, 0.9389, 0.931], ["C", "2i", 0.3119, 0.3115, 0.2851], ["C", "2i", 0.3632, 0.409, 0.4567], ["C", "2i", 0.3721, 0.0401, 0.8739], ["C", "2i", 0.4642, 0.4645, 0.0681], ["C", "2i", 0.473, 0.4847, 0.1942], ["S", "2i", 0.2023, 0.1946, 0.4002], ["S", "2i", 0.349, 0.3356, 0.1044], ["S", "2i", 0.4252, 0.4042, 0.7936]], "relaxed_in": "r²SCAN+rVV10", "starting_structure": "a measured one from the Crystallography Open Database"}, "values": {"electron_mass_mₑ": "over 50", "electron_masses_by_direction_mₑ": {"at 4° from [1−10]": "over 50", "at 18° from [110]": "over 50", "at 10° from c": "over 50"}, "electron_density_of_states_mass_mₑ": 13, "effective_density_of_conduction_states_at_300_K_per_cm3": 1.2e+21, "conduction_bottom_at": "zone-boundary point k = (0.5, 0, 0.5)", "distance_to_the_next_conduction_band_of_its_spin_eV": 1.4, "distance_to_the_conduction_bottom_of_the_other_spin_eV": 0.03, "hole_mass_mₑ": 22, "hole_masses_by_direction_mₑ": {"at 11° from [1−10]": 10, "at 18° from [11−1]": 37, "at 7° from [111]": "over 50"}, "hole_density_of_states_mass_mₑ": 7.0, "effective_density_of_valence_states_at_300_K_per_cm3": 4.7e+20, "valence_top_at": "zone-boundary point k = (0.5, 0, 0.5)", "distance_to_the_next_valence_band_of_its_spin_eV": 0.93, "distance_to_the_valence_top_of_the_other_spin_eV": 1.02}, "ground_state": {"method": "r²SCAN+rVV10", "program": "dft", "energy_above_hull_meV_per_atom": 134, "magnetic_order": "ferrimagnetic", "kind_of_order_is_decided_in_this_method": false}, "notes_on_the_results": {"notes": ["Electrons, whose edge lies at the zone-boundary point k = (0.5, 0, 0.5): 65 mₑ at 4° from [1−10], 370 at 18° from [110] and 800 at 10° from c, with a harmonic mean of 150. Their density-of-states mass, that of one band with both spins which would hold as many carriers as all their valleys do, is 13.3 mₑ. At the edge's own wavevector, the next band of its spin lies 1.65 eV higher. Among the states within 0.1 eV of the edge, that vertical distance falls to about 1.40 eV. The other spin's edge lies about 0.03 eV higher.", "Holes, whose edge lies at the zone-boundary point k = (0.5, 0, 0.5): 10.2 mₑ at 11° from [1−10], 37.0 at 18° from [11−1] and 84 at 7° from [111], with a harmonic mean of 21.9. Their density-of-states mass, that of one band with both spins which would hold as many carriers as all their valleys do, is 7.01 mₑ. At the edge's own wavevector, the next band of its spin lies 0.98 eV lower. Among the states within 0.1 eV of the edge, that vertical distance falls to about 0.93 eV. The other spin's edge lies about 1.02 eV lower.", "HSE06 puts the conduction bottom at zone-boundary point k = (0, 0, 0.5), so the electrons' masses may differ from these.", "The gap of these bands, 0.34 eV, is well under HSE06's, 0.81, but HSE06 can overstate the gaps of such compounds, so either may be the nearer.", "The real crystal may be a metal, without these band edges.", "The remaining notes are on the crystal's structure and ground state.", "The magnetic order is undecided, since the lowest states are too close to rank with confidence."], "on_the_method": {"known_error": "We have no test on magnets or on crystals of molecules or on bands as narrow as its electrons' and holes', whose masses depend strongly on the functional, and whose real carriers often hop as small polarons."}}, "run_times": {"this_property": ["r²SCAN+rVV10 single point with band energies, 5 runs (79 atoms, 144 k-points, spin-polarised): from 7.0 min (bands at 2 k-points) to 15 min (bands at 320 k-points) on 16 vCPUs (Intel Xeon), summing to 46 min.", "BoltzTraP2, band interpolation and Boltzmann transport (79 atoms, 3 bands, 223 irreducible k-points): 2 s on 4 vCPUs (AMD EPYC).", "Together these used 12 vCPU-hours."]}}